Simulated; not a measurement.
{"formula": "Be3N2", "space_group": "Ia-3", "property": "Bader charges", "method": {"name": "r²SCAN, with Bader's analysis of the density", "program": "our DFT code", "known_error": "In our tests on over 100 crystals, our DFT code's and VASP's mean charges of an element differed by 0.01 e in the median, and by about 0.3 e at most, in perchlorates, where our DFT code's match a calculation with all the electrons."}, "notes": ["A Bader charge is not an oxidation state: in a salt it's usually smaller, and in an alloy it also counts how the atoms share the space.", "Our own script averages the atoms' charges, and gives any maximum of the density on a bond between two like atoms of a non-metal or metalloid to those atoms.", "The remaining notes are on the crystal's structure and ground state.", "The gap in r²SCAN is typically 20 to 30% too narrow, by our tests."], "structure": {"cell": {"a": 8.114}, "sites": [["Be", "48e", 0.1043, 0.1361, 0.6302], ["N", "8a", 0, 0, 0], ["N", "24d", 0.271, 0, 0.25]], "relaxed_in": "r²SCAN", "starting_structure": "a measured one from the Crystallography Open Database"}, "values": {"mean_charges_e": {"Be": 1.72, "N": -2.59}, "mean_basin_volumes_Å3": {"Be": 1.4, "N": 14.5}}, "ground_state": {"method": "r²SCAN", "program": "our DFT code", "energy_above_hull_meV_per_atom": 0, "magnetic_order": "none"}, "run_times": {"this_property": ["Our DFT code, r²SCAN single point with Bader charges (40 atoms, 6×6×6 k-mesh): 10 s on 16 vCPUs (AMD EPYC)."]}}